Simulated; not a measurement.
{"formula": "Y3FeB7", "space_group": "Cmcm", "property": "orbital make-up of the electronic states", "method": {"name": "r²SCAN, with Löwdin's projections of the states", "program": "our DFT code", "known_error": "In our tests on 61 crystals, our DFT code and VASP agreed within 0.05 eV on a centre and 1 point on a share nine times in ten, but another choice of orbitals often changes a share by 10 to 60% of itself, and typically moves a centre by 0.1 eV, or by 0.3 for an early metal's d and 0.7 for a metal's p."}, "notes": ["Our DFT code projects the states on free atoms' orbitals, made orthogonal by Löwdin's method, and our own script averages over energy, so counts and shares are approximate.", "A shell's centre is the mean energy of the middle 80% of its filled states, over all its element's atoms, and its marks are the means around their 10% and 90% points. Its count includes its share of the bonds, so a formally empty shell has one too.", "Energies are from the Fermi level, and states are counted down to −12 eV, or −17 for Y 4d and B 2p. A shell may have gaps between its marks, so its centre is a mean and needn't be a level. Weight in a distant band can pull a mark far out, and the centre too.", "Densities of states are of both spins, and are converged to about 5%, except beside narrow peaks and in dips. Those at the Fermi level are averaged over about 0.1 eV, so beside a steep edge they take in its tail.", "The rest of the states lies in shells that aren't named, such as most elements' outer s, or in no orbital, as between the atoms. Most metals' empty p shells aren't projected on, so their neighbours' counts and shares take in part of that weight.", "The d shell of Y is wide enough to take in part of the neighbours' states, so its weight in the filled states and at the Fermi level can be too high."], "caution": "The crystal's structure or ground state is in some doubt; see the notes after the results.", "values": {"filled_shells": {"Y 4d": {"electrons_per_atom": 2.0, "centre_eV": -3.29, "lower_mark_eV": -8.7, "upper_mark_eV": -0.6}, "Fe 3d": {"electrons_per_atom": 6.8, "centre_eV": -2.15, "lower_mark_eV": -4.5, "upper_mark_eV": -1.0}, "B 2p": {"electrons_per_atom": 2.5, "centre_eV": -3.95, "lower_mark_eV": -8.5, "upper_mark_eV": -1.5}}, "states_at_the_fermi_level_per_eV_per_atom": 0.18, "mean_states_per_eV_per_atom_in_ranges_from_the_fermi_level": {"−1.5 to 0 eV": 0.32, "−0.3 to 0 eV": 0.23, "0 to 0.3 eV": 0.2, "0 to 1.5 eV": 0.32}, "shares_at_the_fermi_level_percent": {"Y 4d": 50, "B 2p": 24, "Fe 3d": 20, "the rest": 6}, "states_at_the_fermi_level_per_eV_per_atom_of_its_element": {"Y 4d": 0.33, "Fe 3d": 0.39, "B 2p": 0.067}}, "structure": {"cell": {"a": 3.412, "b": 15.721, "c": 9.311}, "sites": [["Y", "4c", 0, 0.243, 0.25], ["Y", "8f", 0, 0.1047, 0.5603], ["Fe", "4c", 0, 0.0545, 0.25], ["B", "4c", 0, 0.4604, 0.25], ["B", "8f", 0, 0.2728, 0.5326], ["B", "8f", 0, 0.3703, 0.6536], ["B", "8f", 0, 0.478, 0.5999]], "relaxed_in": "r²SCAN", "starting_structure": "a calculated one from the Materials Project"}, "ground_state": {"method": "r²SCAN", "program": "our DFT code", "energy_above_hull_meV_per_atom": 0, "magnetic_order": "ferromagnetic", "kind_of_order_is_decided_in_this_method": false}, "notes_on_the_results": {"notes": ["Within 1.5 eV of the Fermi level the density of states, per eV and atom and averaged over about 0.1 eV, is highest (0.65) at the lower end of that range. Within 1.5 eV of the Fermi level it is lowest (0.18) at −0.45 eV.", "The remaining notes are on the crystal's structure and ground state.", "The magnetic order is undecided, since the lowest states are too close to rank with confidence. DFT often gives a metal weak moments that the real one lacks, so this one's may not be real."]}, "run_times": {"this_property": ["Our DFT code, r²SCAN single point with density of states (22 atoms, 484 k-points, 2,800-point k-mesh for the density of states, spin-polarised): 2.2 min on 16 vCPUs (AMD EPYC)."]}}